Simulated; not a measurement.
{"formula": "Mg2TiAu3", "space_group": "P4/mmm", "property": "Mössbauer parameters", "of": {"nucleus": "197Au"}, "method": {"name": "r²SCAN", "program": "our DFT code", "known_error": "Those of linear gold(I) were 11 to 38% too small, and those of square-planar gold(III) up to 1.9 mm/s off, most of all where the measured one is near zero. These runs use our DFT code's usual PAW data, as the ground state did."}, "notes": ["The hyperfine field rests on the calculated magnetic order, leaves out its orbital and dipolar parts, which can be as large, and isn't given as a value. It has hardly been tested at this nucleus, and may be several times off.", "Spin–orbit coupling is left out, which can move the gradients at and beside Au. In our tests it moved some heavy elements' by next to nothing, and Bi's in Bi₂Se₃ by over half.", "The gradients are those of the magnetic state, whose order, uneven filling of the orbitals or slight distortion can give a site a gradient or an asymmetry that the structure's symmetry forbids.", "The line was fitted to shifts from −1.47 to +2.45 mm/s, so one outside that range may be further off.", "The remaining notes are on the crystal's structure and ground state.", "r²SCAN can give a metal moments that are too large, or that the real one lacks, and can choose the wrong order."], "caution": "Some of these results are doubtful; see the notes after them.", "structure": {"cell": {"a": 3.149, "c": 10.489}, "sites": [["Mg", "2g", 0, 0, 0.3333], ["Ti", "1a", 0, 0, 0], ["Au", "1d", 0.5, 0.5, 0.5], ["Au", "2h", 0.5, 0.5, 0.1655]], "relaxed_in": "r²SCAN", "starting_structure": "a calculated one from the Alexandria database"}, "values": {"sites": {"Au1": {"isomer_shift_mm_per_s": null, "quadrupole_splitting_mm_per_s": null, "contact_hyperfine_field_T": null}, "Au2": {"isomer_shift_mm_per_s": null, "quadrupole_splitting_mm_per_s": 0.18, "Vzz_1e21_V_per_m2": 1.67, "asymmetry": 0, "Vzz_axis": "along c", "contact_hyperfine_field_T": null}}}, "ground_state": {"method": "r²SCAN", "program": "our DFT code", "energy_above_hull_meV_per_atom": 21, "magnetic_order": "antiferromagnetic"}, "repeats": [{"of": "a Mössbauer calculation", "report": ["Where the record gives no value, any figure that this repeat has for it isn't a value either.", "Mössbauer parameters of ¹⁹⁷Au, by VASP in r²SCAN, for the crystal at rest. Every atom is held where it was in our DFT code's calculation of the quadrupole splitting.", "Au1: quadrupole splitting +0.01 mm/s, from Vzz = +0.076 along c and η = 0 (a coarser mesh of k-points changes it by 0.06 mm/s).", "Au2: quadrupole splitting +0.14 mm/s, from Vzz = +1.35 along c and η = 0 (a coarser mesh of k-points changes it by 0.03 mm/s).", "The isomer shift isn't repeated, since VASP gives no density at a nucleus.", "Vzz is in 10²¹ V/m², and the splitting is for Q = +547 mb.", "Spin–orbit coupling is left out, which can move the gradients at and beside Au.", "The number of sites follows from the structure, which the repeat holds, so it isn't checked.", "In our repeats of about 150 crystals, VASP's gradients of over 10²¹ V/m² at Os to Hg differed in size from those of our DFT code by a median 19%, and were the larger four times in five."]}], "notes_on_the_results": {"notes": ["The parameters are for atoms at rest. Velocities are for the γ ray of 77.3 keV. The splitting has the sign of eQVzz, for the ground level's tabulated quadrupole moment Q of +547 mb (Stone, IAEA, INDC(NDS)-0833, 2021). A site's number counts its element's sites in the structure's order.", "At Au1 the isomer shift comes out as +4.22 mm/s.", "At Au1 the calculation gives a quadrupole splitting of +0.05 mm/s, from Vzz = +0.48 along c and η = 0 (a coarser mesh of k-points changes it by 0.06 mm/s), with Vzz in 10²¹ V/m². The mesh changes the quadrupole splitting by more than its size, so it isn't given as a value.", "At Au1 the calculation gives a contact hyperfine field of zero.", "At Au2 the isomer shift comes out as +4.70 mm/s.", "At Au2, a coarser mesh of k-points changes the quadrupole splitting by 0.03 mm/s.", "At Au2 the calculation gives a contact hyperfine field of size 46.7 T.", "By Löwdin's projections in our DFT code, Au1's d orbitals hold 9.83 electrons, and dxy + dx²−y² − (dxz + dyz)/2 − dz² is 0.00, with z along the axis of Vzz; Au2's d orbitals hold 9.71 electrons, and dxy + dx²−y² − (dxz + dyz)/2 − dz² is 0.00, with z along the axis of Vzz. These counts move charge from anions to cations, so they compare only between sites with like neighbours, and to about 0.03 electron. A positive imbalance makes Vzz more positive, but uneven p orbitals, which aren't counted, often outweigh it.", "The isomer shift is against a source in Pt, from the density at the nucleus by a straight line that is fitted to the measured shifts of 12 sites. It misses those by nearly a fifth of their range, so the shift isn't given as a value."]}, "run_times": {"this_property": ["Our DFT code, r²SCAN single point with electric field gradients (12 atoms, 900 k-points, spin-polarised): 5.3 min on 4 vCPUs (Intel Xeon).", "Our DFT code, r²SCAN single point with electric field gradients on a coarser k-mesh as a check (12 atoms, 484 k-points, spin-polarised): 82 s on 4 vCPUs (Intel Xeon).", "Our DFT code, r²SCAN single point (12 atoms, 484 k-points, spin-polarised): 18 s on 16 vCPUs (AMD EPYC).", "Together these used 32 vCPU-minutes."]}}